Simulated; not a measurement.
{"series": "On fluorinated monoclinic ZrO₂(-111), with 18.0 F per nm², BCl₃ hands one Cl after another to one Zr atom", "what_changes": "the number that the atom has already", "about": "These values are gathered from the members' own records, and the series may have further members that aren't given here. A pair of members is compared in the methods that have both. The methods disagree on it if two put it in opposite orders, each by more than any stated margin, and it's otherwise too close to tell if one is within that margin. Signs are counted likewise. A percentage is null where the mean size is within the margin. Agreement between methods doesn't show that they're right.", "quantities": [{"quantity": "the barrier from the lowest earlier minimum on the surface to the saddle, in eV", "methods_and_checks": ["A model of a step in thermal atomic layer etching. Materials and reagents are varied systematically, so this pair needn't be a known or workable etch. A star marks what is bound to the surface. Each gas is the one written molecule, though some would condense or form dimers, as those of Al and Ga do strongly. Plane-wave PAW DFT on slabs in the DFT code, with no zero-point terms. A learned potential proposed the structures, r²SCAN+rVV10 converged them, and any other method is a single point on those. This sort missed our check against the temperatures at which chlorosilanes begin to exchange Cl for F on fluoride powders, which tests only an order. Over 14 cases, the path's highest point over the free reagent in r²SCAN+rVV10 put 16 of 22 like pairs (73%) in the measured order, where the mark was 75% and chance gives 50%. No other reagent or sort of surface was tested. Si(CH₃)₄, which doesn't react, lay above SiCl₄ on 5 of the 5 fluorides that have both values, where the mark was 5 of 6. No single step's measured barrier was found. RPBE has no dispersion term, so can put a state that dispersion binds, as it does a large adsorbed molecule, far too high. The methods' agreement is therefore also counted without it. A search with twice the effort and another seed led DFT to a highest saddle or a product over 0.1 eV lower in 8 of 28 repeated cases (by up to 1.19 eV), and to another sort of outcome in 3. On bare oxides alone, it found a lower one in 4 of 7. "], "members": [{"member": "0", "note": "F* + BCl₃ → Cl* + BFCl₂. B goes to a terminal F that isn't bonded to that Zr atom. The path starts after a move of one of the surface's F, whose barrier is unknown. It's on the prepared surface, which can rebuild to a lower form. Its own record lists a doubt.", "r²SCAN+rVV10": 0.45, "HSE06-D3(BJ)": 0.52, "rev-vdW-DF2": 0.54, "RPBE": 1.17, "ωB97M-V": 0.4}, {"member": "1", "note": "F* + BCl₃ → Cl* + BFCl₂. B goes to a bridging F that isn't bonded to that Zr atom. The path also pulls the metal atom from its site. In r²SCAN+rVV10 another proposed path, which wasn't followed, has a saddle 0.3 eV lower. Its own record lists a doubt.", "r²SCAN+rVV10": 0.93, "HSE06-D3(BJ)": 0.86, "rev-vdW-DF2": 0.79, "RPBE": 0.42, "ωB97M-V": 1.0}, {"member": "2", "note": "F* + BCl₃ → Cl* + BFCl₂. B goes to a bridging F that isn't bonded to that Zr atom. The path also pulls the metal atom from its site. The forms with several ligands are from one search alone. Its starting surface may be metastable. Its own record lists a doubt.", "r²SCAN+rVV10": 0.9, "HSE06-D3(BJ)": 0.91, "rev-vdW-DF2": 0.8, "RPBE": 0.45, "ωB97M-V": 0.97}], "agreement": {"margin": 0.03, "all methods but RPBE": {"on_each_member's_sign": {"agree": 3, "disagree": 0}, "on_each_pair's_order": {"agree": 2, "disagree": 0, "too_close_to_tell": 1}}, "all methods": {"on_each_member's_sign": {"agree": 3, "disagree": 0}, "on_each_pair's_order": {"agree": 0, "disagree": 2, "too_close_to_tell": 1}}, "HSE06-D3(BJ) against r²SCAN+rVV10": {"on_each_member's_sign": {"agree": 3, "disagree": 0}, "on_each_pair's_order": {"agree": 2, "disagree": 0, "too_close_to_tell": 1}, "mean_difference": 0.00333, "mean_absolute_difference_as_percent_of_the_mean_size": 6.6, "mean_absolute_difference_in_changes_between_members_as_percent_of_their_mean_size": 29.2}, "rev-vdW-DF2 against r²SCAN+rVV10": {"on_each_member's_sign": {"agree": 3, "disagree": 0}, "on_each_pair's_order": {"agree": 2, "disagree": 0, "too_close_to_tell": 1}, "mean_difference": -0.05, "mean_absolute_difference_as_percent_of_the_mean_size": 14.5, "mean_absolute_difference_in_changes_between_members_as_percent_of_their_mean_size": 47.9}, "ωB97M-V against r²SCAN+rVV10": {"on_each_member's_sign": {"agree": 3, "disagree": 0}, "on_each_pair's_order": {"agree": 2, "disagree": 0, "too_close_to_tell": 1}, "mean_difference": 0.03, "mean_absolute_difference_as_percent_of_the_mean_size": 8.3, "mean_absolute_difference_in_changes_between_members_as_percent_of_their_mean_size": 25.0}, "RPBE against r²SCAN+rVV10": {"on_each_member's_sign": {"agree": 3, "disagree": 0}, "on_each_pair's_order": {"agree": 0, "disagree": 2, "too_close_to_tell": 1}, "mean_difference": -0.08, "mean_absolute_difference_as_percent_of_the_mean_size": 73.7, "mean_absolute_difference_in_changes_between_members_as_percent_of_their_mean_size": 256.2}}}, {"quantity": "the largest rise on the whole way from the reactants to the products, any desorption included, in eV", "methods_and_checks": ["A model of a step in thermal atomic layer etching. Materials and reagents are varied systematically, so this pair needn't be a known or workable etch. A star marks what is bound to the surface. Each gas is the one written molecule, though some would condense or form dimers, as those of Al and Ga do strongly. Plane-wave PAW DFT on slabs in the DFT code, with no zero-point terms. A learned potential proposed the structures, r²SCAN+rVV10 converged them, and any other method is a single point on those. This sort missed our check against the temperatures at which chlorosilanes begin to exchange Cl for F on fluoride powders, which tests only an order. Over 14 cases, the path's highest point over the free reagent in r²SCAN+rVV10 put 16 of 22 like pairs (73%) in the measured order, where the mark was 75% and chance gives 50%. No other reagent or sort of surface was tested. Si(CH₃)₄, which doesn't react, lay above SiCl₄ on 5 of the 5 fluorides that have both values, where the mark was 5 of 6. No single step's measured barrier was found. RPBE has no dispersion term, so can put a state that dispersion binds, as it does a large adsorbed molecule, far too high. The methods' agreement is therefore also counted without it. A search with twice the effort and another seed led DFT to a highest saddle or a product over 0.1 eV lower in 8 of 28 repeated cases (by up to 1.19 eV), and to another sort of outcome in 3. On bare oxides alone, it found a lower one in 4 of 7. "], "members": [{"member": "0", "note": "F* + BCl₃ → Cl* + BFCl₂. B goes to a terminal F that isn't bonded to that Zr atom. The path starts after a move of one of the surface's F, whose barrier is unknown. A rearrangement probably hides the desorption's cost, so it may be far too low. It's on the prepared surface, which can rebuild to a lower form. Its own record lists a doubt.", "r²SCAN+rVV10": 0.45, "HSE06-D3(BJ)": 0.52, "rev-vdW-DF2": 0.54, "RPBE": 1.51, "ωB97M-V": 0.4}, {"member": "1", "note": "F* + BCl₃ → Cl* + BFCl₂. B goes to a bridging F that isn't bonded to that Zr atom. The path also pulls the metal atom from its site. In r²SCAN+rVV10 another proposed path, which wasn't followed, has a saddle 0.3 eV lower. Its own record lists a doubt.", "r²SCAN+rVV10": 0.93, "HSE06-D3(BJ)": 0.86, "rev-vdW-DF2": 0.79, "RPBE": 0.73, "ωB97M-V": 1.0}, {"member": "2", "note": "F* + BCl₃ → Cl* + BFCl₂. B goes to a bridging F that isn't bonded to that Zr atom. The path also pulls the metal atom from its site. The forms with several ligands are from one search alone. Its starting surface may be metastable. Its own record lists a doubt.", "r²SCAN+rVV10": 0.9, "HSE06-D3(BJ)": 0.91, "rev-vdW-DF2": 0.8, "RPBE": 0.82, "ωB97M-V": 0.97}], "agreement": {"margin": 0.03, "all methods but RPBE": {"on_each_member's_sign": {"agree": 3, "disagree": 0}, "on_each_pair's_order": {"agree": 2, "disagree": 0, "too_close_to_tell": 1}}, "all methods": {"on_each_member's_sign": {"agree": 3, "disagree": 0}, "on_each_pair's_order": {"agree": 0, "disagree": 2, "too_close_to_tell": 1}}, "HSE06-D3(BJ) against r²SCAN+rVV10": {"on_each_member's_sign": {"agree": 3, "disagree": 0}, "on_each_pair's_order": {"agree": 2, "disagree": 0, "too_close_to_tell": 1}, "mean_difference": 0.00333, "mean_absolute_difference_as_percent_of_the_mean_size": 6.6, "mean_absolute_difference_in_changes_between_members_as_percent_of_their_mean_size": 29.2}, "rev-vdW-DF2 against r²SCAN+rVV10": {"on_each_member's_sign": {"agree": 3, "disagree": 0}, "on_each_pair's_order": {"agree": 2, "disagree": 0, "too_close_to_tell": 1}, "mean_difference": -0.05, "mean_absolute_difference_as_percent_of_the_mean_size": 14.5, "mean_absolute_difference_in_changes_between_members_as_percent_of_their_mean_size": 47.9}, "ωB97M-V against r²SCAN+rVV10": {"on_each_member's_sign": {"agree": 3, "disagree": 0}, "on_each_pair's_order": {"agree": 2, "disagree": 0, "too_close_to_tell": 1}, "mean_difference": 0.03, "mean_absolute_difference_as_percent_of_the_mean_size": 8.3, "mean_absolute_difference_in_changes_between_members_as_percent_of_their_mean_size": 25.0}, "RPBE against r²SCAN+rVV10": {"on_each_member's_sign": {"agree": 3, "disagree": 0}, "on_each_pair's_order": {"agree": 0, "disagree": 2, "too_close_to_tell": 1}, "mean_difference": 0.26, "mean_absolute_difference_as_percent_of_the_mean_size": 58.8, "mean_absolute_difference_in_changes_between_members_as_percent_of_their_mean_size": 262.5}}}, {"quantity": "the saddle's energy from the gas, in eV", "methods_and_checks": ["A model of a step in thermal atomic layer etching. Materials and reagents are varied systematically, so this pair needn't be a known or workable etch. A star marks what is bound to the surface. Each gas is the one written molecule, though some would condense or form dimers, as those of Al and Ga do strongly. Plane-wave PAW DFT on slabs in the DFT code, with no zero-point terms. A learned potential proposed the structures, r²SCAN+rVV10 converged them, and any other method is a single point on those. This sort missed our check against the temperatures at which chlorosilanes begin to exchange Cl for F on fluoride powders, which tests only an order. Over 14 cases, the path's highest point over the free reagent in r²SCAN+rVV10 put 16 of 22 like pairs (73%) in the measured order, where the mark was 75% and chance gives 50%. No other reagent or sort of surface was tested. Si(CH₃)₄, which doesn't react, lay above SiCl₄ on 5 of the 5 fluorides that have both values, where the mark was 5 of 6. No single step's measured barrier was found. RPBE has no dispersion term, so can put a state that dispersion binds, as it does a large adsorbed molecule, far too high. The methods' agreement is therefore also counted without it. A search with twice the effort and another seed led DFT to a highest saddle or a product over 0.1 eV lower in 8 of 28 repeated cases (by up to 1.19 eV), and to another sort of outcome in 3. On bare oxides alone, it found a lower one in 4 of 7. "], "members": [{"member": "0", "note": "F* + BCl₃ → Cl* + BFCl₂. B goes to a terminal F that isn't bonded to that Zr atom. The path starts after a move of one of the surface's F, whose barrier is unknown. It's on the prepared surface, which can rebuild to a lower form. Its own record lists a doubt.", "r²SCAN+rVV10": 0.0, "HSE06-D3(BJ)": 0.0, "rev-vdW-DF2": 0.21, "RPBE": 1.51, "ωB97M-V": -0.09}, {"member": "1", "note": "F* + BCl₃ → Cl* + BFCl₂. B goes to a bridging F that isn't bonded to that Zr atom. The path also pulls the metal atom from its site. In r²SCAN+rVV10 another proposed path, which wasn't followed, has a saddle 0.3 eV lower. Its own record lists a doubt.", "r²SCAN+rVV10": 0.49, "HSE06-D3(BJ)": 0.34, "rev-vdW-DF2": 0.45, "RPBE": 0.73, "ωB97M-V": 0.53}, {"member": "2", "note": "F* + BCl₃ → Cl* + BFCl₂. B goes to a bridging F that isn't bonded to that Zr atom. The path also pulls the metal atom from its site. The forms with several ligands are from one search alone. Its starting surface may be metastable. Its own record lists a doubt.", "r²SCAN+rVV10": 0.4, "HSE06-D3(BJ)": 0.33, "rev-vdW-DF2": 0.41, "RPBE": 0.82, "ωB97M-V": 0.42}], "agreement": {"margin": 0.03, "all methods but RPBE": {"on_each_member's_sign": {"agree": 2, "disagree": 1}, "on_each_pair's_order": {"agree": 2, "disagree": 0, "too_close_to_tell": 1}}, "all methods": {"on_each_member's_sign": {"agree": 2, "disagree": 1}, "on_each_pair's_order": {"agree": 0, "disagree": 3}}, "HSE06-D3(BJ) against r²SCAN+rVV10": {"on_each_member's_sign": {"agree": 2, "disagree": 0, "too_close_to_tell": 1}, "on_each_pair's_order": {"agree": 2, "disagree": 0, "too_close_to_tell": 1}, "mean_difference": -0.0733, "mean_absolute_difference_as_percent_of_the_mean_size": 24.7, "mean_absolute_difference_in_changes_between_members_as_percent_of_their_mean_size": 30.6}, "rev-vdW-DF2 against r²SCAN+rVV10": {"on_each_member's_sign": {"agree": 2, "disagree": 0, "too_close_to_tell": 1}, "on_each_pair's_order": {"agree": 3, "disagree": 0}, "mean_difference": 0.06, "mean_absolute_difference_as_percent_of_the_mean_size": 29.2, "mean_absolute_difference_in_changes_between_members_as_percent_of_their_mean_size": 51.0}, "ωB97M-V against r²SCAN+rVV10": {"on_each_member's_sign": {"agree": 2, "disagree": 0, "too_close_to_tell": 1}, "on_each_pair's_order": {"agree": 3, "disagree": 0}, "mean_difference": -0.01, "mean_absolute_difference_as_percent_of_the_mean_size": 16.9, "mean_absolute_difference_in_changes_between_members_as_percent_of_their_mean_size": 26.5}, "RPBE against r²SCAN+rVV10": {"on_each_member's_sign": {"agree": 2, "disagree": 0, "too_close_to_tell": 1}, "on_each_pair's_order": {"agree": 0, "disagree": 3}, "mean_difference": 0.723, "mean_absolute_difference_as_percent_of_the_mean_size": 243.8, "mean_absolute_difference_in_changes_between_members_as_percent_of_their_mean_size": 259.2}}}, {"quantity": "the adsorption energy, in eV", "methods_and_checks": ["A model of a step in thermal atomic layer etching. Materials and reagents are varied systematically, so this pair needn't be a known or workable etch. A star marks what is bound to the surface. Each gas is the one written molecule, though some would condense or form dimers, as those of Al and Ga do strongly. Plane-wave PAW DFT on slabs in the DFT code, with no zero-point terms. A learned potential proposed the structures, r²SCAN+rVV10 converged them, and any other method is a single point on those. This sort missed our check against the temperatures at which chlorosilanes begin to exchange Cl for F on fluoride powders, which tests only an order. Over 14 cases, the path's highest point over the free reagent in r²SCAN+rVV10 put 16 of 22 like pairs (73%) in the measured order, where the mark was 75% and chance gives 50%. No other reagent or sort of surface was tested. Si(CH₃)₄, which doesn't react, lay above SiCl₄ on 5 of the 5 fluorides that have both values, where the mark was 5 of 6. No single step's measured barrier was found. RPBE has no dispersion term, so can put a state that dispersion binds, as it does a large adsorbed molecule, far too high. The methods' agreement is therefore also counted without it. A search with twice the effort and another seed led DFT to a highest saddle or a product over 0.1 eV lower in 8 of 28 repeated cases (by up to 1.19 eV), and to another sort of outcome in 3. On bare oxides alone, it found a lower one in 4 of 7. "], "members": [{"member": "0", "note": "F* + BCl₃ → Cl* + BFCl₂. It's on the prepared surface, which can rebuild to a lower form. Its own record lists a doubt.", "r²SCAN+rVV10": -0.44, "HSE06-D3(BJ)": -0.52, "rev-vdW-DF2": -0.33, "RPBE": 0.35, "ωB97M-V": -0.48}, {"member": "1", "note": "F* + BCl₃ → Cl* + BFCl₂. Its own record lists a doubt.", "r²SCAN+rVV10": -0.44, "HSE06-D3(BJ)": -0.52, "rev-vdW-DF2": -0.34, "RPBE": 0.31, "ωB97M-V": -0.47}, {"member": "2", "note": "F* + BCl₃ → Cl* + BFCl₂. The forms with several ligands are from one search alone. Its starting surface may be metastable. Its own record lists a doubt.", "r²SCAN+rVV10": -0.5, "HSE06-D3(BJ)": -0.58, "rev-vdW-DF2": -0.39, "RPBE": 0.37, "ωB97M-V": -0.55}], "agreement": {"margin": 0.03, "all methods but RPBE": {"on_each_member's_sign": {"agree": 3, "disagree": 0}, "on_each_pair's_order": {"agree": 2, "disagree": 0, "too_close_to_tell": 1}}, "all methods": {"on_each_member's_sign": {"agree": 0, "disagree": 3}, "on_each_pair's_order": {"agree": 0, "disagree": 1, "too_close_to_tell": 2}}, "HSE06-D3(BJ) against r²SCAN+rVV10": {"on_each_member's_sign": {"agree": 3, "disagree": 0}, "on_each_pair's_order": {"agree": 2, "disagree": 0, "too_close_to_tell": 1}, "mean_difference": -0.08, "mean_absolute_difference_as_percent_of_the_mean_size": 17.4, "mean_absolute_difference_in_changes_between_members_as_percent_of_their_mean_size": 0.0}, "rev-vdW-DF2 against r²SCAN+rVV10": {"on_each_member's_sign": {"agree": 3, "disagree": 0}, "on_each_pair's_order": {"agree": 2, "disagree": 0, "too_close_to_tell": 1}, "mean_difference": 0.107, "mean_absolute_difference_as_percent_of_the_mean_size": 23.2, "mean_absolute_difference_in_changes_between_members_as_percent_of_their_mean_size": 16.7}, "ωB97M-V against r²SCAN+rVV10": {"on_each_member's_sign": {"agree": 3, "disagree": 0}, "on_each_pair's_order": {"agree": 2, "disagree": 0, "too_close_to_tell": 1}, "mean_difference": -0.04, "mean_absolute_difference_as_percent_of_the_mean_size": 8.7, "mean_absolute_difference_in_changes_between_members_as_percent_of_their_mean_size": 33.3}, "RPBE against r²SCAN+rVV10": {"on_each_member's_sign": {"agree": 0, "disagree": 3}, "on_each_pair's_order": {"agree": 0, "disagree": 1, "too_close_to_tell": 2}, "mean_difference": 0.803, "mean_absolute_difference_as_percent_of_the_mean_size": 174.6, "mean_absolute_difference_in_changes_between_members_as_percent_of_their_mean_size": 200.0}}}]}